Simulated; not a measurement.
{"formula": "YTi2Ir3", "space_group": "P4/mmm", "property": "orbital make-up of the electronic states", "method": {"name": "r²SCAN, with Löwdin's projections of the states", "program": "our DFT code", "known_error": "In our tests on 61 crystals, our DFT code and VASP agreed within 0.05 eV on a centre and 1 point on a share nine times in ten, but another choice of orbitals often changes a share by 10 to 60% of itself, and typically moves a centre by 0.1 eV, or by 0.3 for an early metal's d and 0.7 for a metal's p."}, "notes": ["Our DFT code projects the states on free atoms' orbitals, made orthogonal by Löwdin's method, and our own script averages over energy, so counts and shares are approximate.", "A shell's centre is the mean energy of the middle 80% of its filled states, over all its element's atoms, and its marks are the means around their 10% and 90% points. Its count includes its share of the bonds, so a formally empty shell has one too.", "Energies are from the Fermi level, and states are counted down to −12 eV, or −17 for Y 4d and Ti 3d. A shell may have gaps between its marks, so its centre is a mean and needn't be a level. Weight in a distant band can pull a mark far out, and the centre too.", "Densities of states are of both spins, and are converged to about 5%, except beside narrow peaks and in dips. Those at the Fermi level are averaged over about 0.1 eV, so beside a steep edge they take in its tail.", "The rest of the states lies in shells that aren't named, such as most elements' outer s, or in no orbital, as between the atoms. Most metals' empty p shells aren't projected on, so their neighbours' counts and shares take in part of that weight.", "The d shell of Y is wide enough to take in part of the neighbours' states, so its weight in the filled states and at the Fermi level can be too high.", "These states are calculated without spin–orbit coupling, which would split Ir 5d."], "structure": {"cell": {"a": 3.061, "c": 10.565}, "sites": [["Y", "1a", 0, 0, 0], ["Ti", "2g", 0, 0, 0.3429], ["Ir", "1d", 0.5, 0.5, 0.5], ["Ir", "2h", 0.5, 0.5, 0.2085]], "relaxed_in": "r²SCAN", "starting_structure": "a calculated one from the Alexandria database"}, "values": {"filled_shells": {"Y 4d": {"electrons_per_atom": 2.2, "centre_eV": -2.4, "lower_mark_eV": -5.0, "upper_mark_eV": -0.4}, "Ti 3d": {"electrons_per_atom": 2.8, "centre_eV": -3.36, "lower_mark_eV": -5.5, "upper_mark_eV": -0.8}, "Ir 5d": {"electrons_per_atom": 8.0, "centre_eV": -3.52, "lower_mark_eV": -5.3, "upper_mark_eV": -1.8}}, "states_at_the_fermi_level_per_eV_per_atom": 0.24, "mean_states_per_eV_per_atom_in_ranges_from_the_fermi_level": {"−1.5 to 0 eV": 0.41, "−0.3 to 0 eV": 0.33, "0 to 0.3 eV": 0.43, "0 to 1.5 eV": 1.16}, "shares_at_the_fermi_level_percent": {"Ti 3d": 39, "Ir 5d": 29, "Y 4d": 15, "the rest": 16}, "states_at_the_fermi_level_per_eV_per_atom_of_its_element": {"Y 4d": 0.22, "Ti 3d": 0.28, "Ir 5d": 0.14}}, "ground_state": {"method": "r²SCAN", "program": "our DFT code", "energy_above_hull_meV_per_atom": 33, "magnetic_order": "none"}, "notes_on_the_results": {"notes": ["Within 1.5 eV of the Fermi level the density of states, per eV and atom and averaged over about 0.1 eV, is highest (1.63) at +1.25 eV. Within 1.5 eV of the Fermi level it is lowest (0.22) at −0.05 eV."]}, "run_times": {"this_property": ["Our DFT code, r²SCAN single point with density of states (6 atoms, 576 k-points, 3,087-point k-mesh for the density of states): 39 s on 4 vCPUs (AMD EPYC)."]}}